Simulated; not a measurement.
{"formula": "Ca3MgO4", "space_group": "Pmmm", "property": "effective masses", "method": {"name": "r²SCAN without spin–orbit coupling or phonons, as the bare bands' conductivity masses, averaged over each edge's carriers at 300 K", "program": "The DFT code and BoltzTraP2 26.3.1", "known_error": "In our tests against HSE06 with spin–orbit coupling, r²SCAN's mean masses were 8% off for the electrons of 12 semiconductors and 13% off for the holes of nine, which were mostly too light."}, "notes": ["A carrier's mass is the harmonic mean over directions.", "The distance to the next band is the least at one k-point, among the states within 0.1 eV of the edge.", "Coordinates of k are in the reciprocal axes of the conventional cell.", "The remaining notes are on the crystal's structure and ground state.", "The gap in r²SCAN is typically 20 to 30% too narrow, by our tests."], "values": {"electron_mass_mₑ": 0.67, "electron_masses_by_direction_mₑ": {"along b": 0.48, "along a": 0.73, "along c": 0.96}, "electron_density_of_states_mass_mₑ": 0.7, "effective_density_of_conduction_states_at_300_K_per_cm3": 1.5e+19, "conduction_bottom_at": "zone-boundary point k = (0.5, 0, 0)", "distance_to_the_next_conduction_band_eV": 0.25, "hole_mass_mₑ": 1.5, "hole_masses_by_direction_mₑ": {"along c": 1.3, "along a": 1.3, "along b": 2.2}, "hole_density_of_states_mass_mₑ": 3.1, "effective_density_of_valence_states_at_300_K_per_cm3": 1.4e+20, "valence_top_at": "Γ", "distance_to_the_next_valence_band_eV": 0.0}, "structure": {"cell": {"a": 3.284, "b": 4.7, "c": 6.607}, "sites": [["Ca", "1a", 0, 0, 0], ["Ca", "2t", 0.5, 0.5, 0.2577], ["Mg", "1c", 0, 0, 0.5], ["O", "1e", 0, 0.5, 0], ["O", "1g", 0, 0.5, 0.5], ["O", "2s", 0.5, 0, 0.2707]], "relaxed_in": "r²SCAN", "starting_structure": "a calculated one from the Open Quantum Materials Database"}, "ground_state": {"method": "r²SCAN", "program": "dft", "energy_above_hull_meV_per_atom": 85, "magnetic_order": "none"}, "notes_on_the_results": {"notes": ["Two bands meet at the valence top."]}, "run_times": {"this_property": ["r²SCAN single point with band energies, 4 runs (8 atoms, 96 k-points): from 7 s (bands at 56 k-points) to 9 s (bands at 274 k-points) on 4 vCPUs (AMD EPYC), summing to 32 s.", "r²SCAN single point with band energies, 2 runs (8 atoms, 96 k-points, bands at 320 k-points): 5 to 7 s each on 16 vCPUs (AMD EPYC).", "BoltzTraP2, band interpolation and Boltzmann transport (8 atoms, 6 bands, 648 irreducible k-points): 56 s on 4 vCPUs (Intel Xeon).", "Together these used 9.1 vCPU-minutes."]}}